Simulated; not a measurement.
{"step": "Sc(MeCp)2* + H* → Sc(MeCp)* + MeCpH*", "abbreviations": {"MeCpH": "1-methylcyclopentadiene, C6H8", "MeCp": "methylcyclopentadienyl, C6H7"}, "face": "Al₃Sc(111)", "about": "Part of a network of reactions for the thermal atomic layer deposition of Al3Sc on itself. The slab was cut from the crystal at rev-vdW-DF2's lattice (a = 4.094 Å), and is 7.3 Å thick, with its lowest 50% of atoms held and Al and Sc outermost. In rev-vdW-DF2 it had the lowest surface energy of 9 endings of 5 low-index faces that aren't polar, each in its smallest cell, at chemical potentials midway between those of the film's equilibria with its two neighbouring solids. In rev-vdW-DF2's tests of this slab with Cl, CO and an adatom, a finer k-mesh than the energies' moved an energy of adsorption by up to 0.03 eV (2.3%), a wider cell (where the site was the same) by 0.04 eV (2.8%), and more held layers by 0.11 eV (7.6%), where the percentages are of those energies' mean size.", "method": "Plane-wave PAW DFT in our DFT code. rev-vdW-DF2 made the structures and vibrations, from starts that learned potentials proposed, and r²SCAN+rVV10, optB88-vdW and RPBE are single points on those structures. optB88-vdW is close kin to rev-vdW-DF2, so their agreement shows little, and RPBE has no dispersion, so it binds large fragments too weakly. A star marks what is adsorbed. Each fragment is alone in its cell on a clean face, where a film that grows is crowded and rough. Energies are electronic, with no zero-point energy unless they say so. The slab is Al84Sc28, with its lowest 56 atoms held, in a cell of 2.03 nm² by 27.5 Å, with a dipole correction. Its k-mesh is 2×2 shifted for structures and 2×2 shifted for energies, which are extrapolated from a Gaussian smearing of 0.2 eV. Each energy had a search for lower electronic states. rev-vdW-DF2's also tested for a magnet, and the other methods have spin only where it found one. Wavenumbers are with the slab held still, so by the reduced mass the stretch of a bond to one of its atoms is too low, by up to about half where that atom is much the lighter. Reactants and products are each at their lowest found, and apart, from runs that aren't among those timed here. Atoms count as bonded within 1.22 times the sum of their covalent radii plus 0.1 Å, and hollows of different stacking aren't told apart.", "search": "The learned potential PET-MAD began 32 scans, and refined the lowest, which it also tried at 24 other places. Another learned potential climbed from 32 copies of the lowest tops. DFT tried 2 of the lowest paths, and a lower one may exist. Moves between sites and conformers are taken to be faster than the step. One calculator jumped between all these structures, which is the likely cause of any warning on its trajectory's energy.", "known_errors": ["Against 15 barriers of small molecules on Ru, Rh, Ir and NiAl, derived from measurements (three are those of functionals that match molecular beams, one of them RPBE), the mean absolute error was 0.41 eV (46% of the mean size) in rev-vdW-DF2, 0.50 (55%) in r²SCAN+rVV10, 0.35 (39%) in optB88-vdW and 0.16 (18%) in RPBE. On average rev-vdW-DF2 put the 7 from the gas 0.56 eV (77%) too low, the 5 splittings on the surface 0.29 eV (31%) too low and the 3 recombinations 0.28 eV (22%) too high. In rev-vdW-DF2, 29 differences between them of over 0.2 eV (0.87 on average) were 58% off, and 86% had the right sign. So rev-vdW-DF2 missed our pass mark (0.2 eV and 25%, with differences under 50% off and 85% right in sign). RPBE met it. Trends between faces are barely tested. No measured case had a halogen, a precursor or a large ligand, or was on Mo or a silicide.", "In all 26 whole reactions that were checked against tabulated enthalpies (of metal halides, carbonyls and RuO₄), all four methods put the way from the gaseous precursor to the film too far uphill, by a mean 1.6 to 1.9 eV a molecule (47% to 57% of the mean size). Their spread doesn't show this error, and how it's shared among the steps is unknown.", "A random 162 steps were searched again on PET-MAD alone, about three times as hard and from another seed. In rev-vdW-DF2 its top was over 0.1 eV lower (about 14% of a typical barrier) in 24, and that much higher in 11. Only 10 of the lower ones were converged saddles that lead to the products, and those were at most 0.5 eV lower.", "As a test of the program alone, VASP made r²SCAN+rVV10 single points on the same structures for 1099 steps of smaller fragments without spin. Its barriers differed from our DFT code's by a mean 0.004 eV (0.6% of their mean size), and by at most 0.03."], "outcome": "On the lowest proposed path DFT couldn't converge this step's saddle, so the barrier is only an estimate, which may be too high or too low. The top is no stationary point: DFT relaxed it with its reacting coordinates held where PET-MAD's path was highest, and with springs on any other bond within the adsorbate that was about to part. Its distances from the slab were held too, as a first relaxation slid away from that point or was otherwise unsound. ", "reaction_energy_eV": {"rev-vdW-DF2": 0.7, "r²SCAN+rVV10": 0.68, "optB88-vdW": 0.75, "RPBE": 0.48, "range": "0.27 eV, 41% of their mean size (0.07 eV without RPBE)", "signs": "agree"}, "in_rev-vdW-DF2": {"apart": {"Sc(MeCp)2*": "Sc to 3 Al and 1 Sc; C to 1 Sc (×5)", "H*": "H to 2 Al and 1 Sc", "Sc(MeCp)*": "Sc to 3 Al", "MeCpH*": "C to 1 Sc (×2); C to 1 Al and 1 Sc (×2)"}, "at_the_top": {"bonds_to_the_slab_Å": {"Sc1–Al(s)": [2.85, 2.89, 2.9], "Sc1–Sc(s)": [3.7], "C19–Sc(s)": [2.51], "C20–Sc(s)": [2.54], "C22–Sc(s)": [2.6], "C24–Sc(s)": [2.55], "C26–Sc(s)": [2.48], "H28–Sc(s)": [2.12]}, "own_bonds_Å": {"Sc1–C6": 2.48, "C2–C6": 1.5, "Sc1–C7": 2.49, "C6–C7": 1.42, "Sc1–C9": 2.48, "C7–C9": 1.42, "Sc1–C11": 2.48, "C9–C11": 1.42, "Sc1–C13": 2.48, "C6–C13": 1.42, "C11–C13": 1.42, "C15–C19": 1.49, "Sc1–C20": 2.75, "C19–C20": 1.41, "Sc1–H21": 2.21, "C20–C22": 1.43, "C22–C24": 1.39, "C19–C26": 1.48, "C24–C26": 1.48, "C26–H28": 1.22}, "bader_charge_e": 0.09, "bader_charges_e": {"Sc1": 1.43, "C2": -0.03, "C6": -0.12, "C7": -0.16, "C9": -0.16, "C11": -0.17, "C13": -0.17, "C15": 0.03, "C19": -0.12, "C20": -0.26, "C22": -0.11, "C24": -0.16, "C26": -0.1}, "work_function_eV": {"clean": 4.43, "with_it": 3.71}, "d_band_centre_of_the_bonded_atoms_when_clean_eV": 1.96, "largest_move_of_a_slab_atom_Å": 1.04, "wavenumbers_cm-1": "27 52 65 69 79 101 109 116 139 159 176 187 191 233 240 254 271 312 323 337 353 366 533 595 600 609 626 698 763 771 784 802 813 827 839 844 862 904 919 929 950 955 985 990 1002 1011 1020 1037 1054 1069 1146 1199 1219 1225 1254 1322 1335 1343 1363 1366 1378 1393 1412 1424 1426 1431 1453 1465 1474 1599 2809 2874 2886 2957 2960 2967 2998 3005 3102 3107 3117 3120 3132 3134"}}, "notes": ["Whatever has over nine atoms other than H is in a wider cell than the rest. Each energy is taken against its own cell's clean slab."], "notes_on_the_results": {"doubts": ["The top moves an atom of the slab by 1.04 Å, so it doesn't simply lie on the face as that was cut."]}, "run_times": ["a search for a fragment's poses with the learned potential PET-MAD (139 atoms): 2,010 s on 16 vCPUs (AMD EPYC).", "a search for a step's saddles with the learned potential PET-MAD (140 atoms): 4,882 s on 16 vCPUs (AMD EPYC).", "rev-vdW-DF2 search for a saddle and its ends in our DFT code, with the learned potential PET-MAD choosing the steps (140 atoms): 2,853 s on 16 vCPUs (AMD EPYC).", "rev-vdW-DF2 relaxation of a slab in our DFT code (112 atoms): 53 s on 16 vCPUs (AMD EPYC).", "rev-vdW-DF2 single point on a slab in our DFT code, with a search for lower electronic states, 3 runs (112 to 140 atoms): 47 to 405 s each on 16 vCPUs (AMD EPYC).", "r²SCAN+rVV10 single point on a slab in our DFT code, with a search for lower electronic states, 2 runs (112 to 140 atoms): 113 to 153 s each on 16 vCPUs (AMD EPYC).", "optB88-vdW single point on a slab in our DFT code, with a search for lower electronic states, 2 runs (112 to 140 atoms): 37 to 54 s each on 16 vCPUs (AMD EPYC).", "RPBE single point on a slab in our DFT code, with a search for lower electronic states, 2 runs (112 to 140 atoms): 29 to 37 s each on 16 vCPUs (AMD EPYC).", "searches for saddles and their ends with a learned potential, and not DFT (140 atoms): 31 s on one shared H100.", "rev-vdW-DF2 relaxation of a held top in our DFT code, with the learned potential PET-MAD choosing the steps (140 atoms): 107 s on 16 vCPUs (AMD EPYC).", "rev-vdW-DF2 force constants of an adsorbate by finite differences in our DFT code, 5 runs (140 atoms): 657 to 1,904 s each on 16 vCPUs (AMD EPYC)."]}